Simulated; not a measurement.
{"formula": "MgCrRu2", "space_group": "P4/mmm", "property": "Bader charges", "method": {"name": "r²SCAN, with Bader's analysis of the density", "program": "our DFT code", "known_error": "In our tests on over 100 crystals, our DFT code's and VASP's mean charges of an element differed by 0.01 e in the median, and by about 0.3 e at most, in perchlorates, where our DFT code's match a calculation with all the electrons."}, "notes": ["A Bader charge is not an oxidation state: in a salt it's usually smaller, and in an alloy it also counts how the atoms share the space.", "Our own script averages the atoms' charges, and gives any maximum of the density on a bond between two like atoms of a non-metal or metalloid to those atoms.", "Electrons between the atoms, as in an electride, count as an atom's unless the density has a maximum there.", "The remaining notes are on the crystal's structure and ground state.", "r²SCAN puts the magnetic metals Cr, Fe and Co too low in energy beside many of their compounds, so one that has been made can seem unstable, most of all where that element is among its competing phases.", "r²SCAN can give a metal moments that are too large, or that the real one lacks, and can choose the wrong order."], "caution": "The crystal's structure or ground state is in some doubt; see the notes after the results.", "values": {"mean_charges_e": {"Mg": 1.57, "Cr": 0.84, "Ru": -1.21}, "mean_basin_volumes_Å3": {"Mg": 5.0, "Cr": 9.5, "Ru": 20.3}}, "structure": {"cell": {"a": 2.951, "c": 6.326}, "sites": [["Mg", "1a", 0, 0, 0], ["Cr", "1b", 0, 0, 0.5], ["Ru", "2h", 0.5, 0.5, 0.2746]], "relaxed_in": "r²SCAN", "starting_structure": "a calculated one from the Alexandria database"}, "ground_state": {"method": "r²SCAN", "program": "our DFT code", "energy_above_hull_meV_per_atom": 117, "magnetic_order": "antiferromagnetic", "kind_of_order_is_decided_in_this_method": false}, "notes_on_the_results": {"notes": ["The remaining notes are on the crystal's structure and ground state.", "The magnetic order is undecided, since the lowest states are too close to rank with confidence."]}, "run_times": {"this_property": ["Our DFT code, r²SCAN single point with Bader charges (8 atoms, 2,048 k-points, spin-polarised): 31 s on 16 vCPUs (AMD EPYC)."]}}